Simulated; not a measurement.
{"what": "Modifying a surface, as before an etch: added HCl, on bare α-Al₂O₃(0001)", "coverage": "21 HCl molecules in the cell, which is 15.3 per nm², or 3 for each (1×1) cell of the unreconstructed face", "series": "The coverage changes, through 1, 4, 7, 10, 14 and 21 in the cell.", "method": "Plane-wave PAW DFT in our DFT code, with a smooth cutoff centred on 570 eV, a Γ-centred 2×2 mesh, a dipole correction, and Gaussian smearing of 0.02 eV, extrapolated to zero. Slabs and gases were relaxed in r²SCAN+rVV10. RPBE, rev-vdW-DF2 and HSE06 are single points on the r²SCAN+rVV10 structures and lattice, and of those only rev-vdW-DF2 has dispersion. The cell keeps the untreated lattice, so a modified layer can be strained. Energies have no zero-point, thermal or spin–orbit terms, and none is a barrier. Each slab's energy had a search for lower electronic states, spin-polarised ones included (a lighter one in HSE06). Each gas is the lowest of a few shapes, in each functional's own lowest spin, which needn't be the measured ground state.", "starting_surface": "Al₅₆O₈₄, over 137.0 Å². The slab was cut from the bulk crystal, with 4 Al–O₃–Al layers, of which the lowest is held. Its back is bare and relaxed.", "search": "Basin hopping with short anneals, on the learned potentials PET-MAD-XS and PET-MAD-S (1.6), which have no spin, tried 33,819 structures, with the added atoms on the surface, in its bonds and beneath it. From the lowest, 200 more were tried on another learned potential. In at least one round the lowest there didn't count, as part of its layer had come off or stood too high. The lowest structures at a neighbouring coverage (after a further search) and with other added elements were also tried here, first on a learned potential. The surface's own atoms could move, but none was added or lost. A structure didn't count if a molecule had come off (but for a hydride that hydrogen bonds hold), if two like added atoms had bonded, if one lay among the held atoms, or if it stood over 6 Å above the starting top. As that limit had refused lower structures here, a last search of 5,002 more, and then on the other potential, allowed 9 Å. DFT calculated 23 of them and relaxed 20, with PET-MAD-S choosing the optimiser's steps. The lowest in this cell needn't be the real surface's form, nor one that it can reach.", "known_errors": "This surface's values haven't been checked against measurements. On elemental metals, r²SCAN+rVV10 overbound 14 measured adatoms by a mean 12% of their bonds (0.41 eV), and RPBE erred by 5%. Against nine measured enthalpies of reactions among main-group gases, the bare electronic energies were off by a mean 2% (0.16 eV) in r²SCAN+rVV10, 8% in RPBE, 5% in rev-vdW-DF2 and 2% in HSE06. Against four of tungsten's fluorides, which also lack spin–orbit coupling, r²SCAN+rVV10 overbound by a mean 7% (0.9 eV). Removal energies haven't been checked against measurements, and aren't etch rates. They can jump by several eV between coverages, with how well the hole heals. Of about 1,600 whose remaining atoms another calculation also reached, a fifth were over 10% lower with the rest in its lowest known form. RPBE's removal energies can be far below the others'. In one test each on Si, TiN and HfO₂, relaxing the slabs in RPBE at its own volume raised them by 1, 5 and 19% (up to 0.65 eV), which closed under a fifth of that difference. A second search, twice as hard and from another seed, ended over 0.05 eV a cell above or below the first in 3 of 78 plain overlayers, and in 33 of 76 rebuilt layers. Those 33 differed by a median 3% of the mean reaction energy (0.04 eV), and four by over 10%. On the same structures and one k-point, VASP differed from our DFT code by a mean 0.7% in both 173 reaction energies (0.01 eV) and 100 removal energies (0.03 eV). Lower structures can still have been missed. A rebuilt layer's shift of levels depends on the structure that its search ended in, which all the methods share. In 76 such layers a second search moved it by a mean 22% (0.24 eV) in r²SCAN+rVV10, and by up to 2 eV, with a change of sign. It moved 78 plain overlayers' shifts by a mean 4%, and seven of those by 0.05 to 0.5 eV.", "lowest_structure_in_r²SCAN+rVV10": "Back bonds broken in the cell: 10. Added atoms that lie beneath a neighbour, other than H on N, O or a halogen: 4. Atoms other than H, N, O, S and halogens that lie over 1.2 Å from the starting places that they best match: 4 Al (up to 5.4 Å; 2 lifted by over 1.5 Å, and at most 4.9). Still whole: 8 of the 21 HCl. New bonds among the surface's own atoms: 4 Al–O.", "reaction_energies_eV (negative is downhill)": [{"reaction": "HCl(g) → HCl(surface, split or whole)", "mean_from_the_starting_surface": {"r²SCAN+rVV10": -0.95, "RPBE": -0.5, "rev-vdW-DF2": -0.86, "HSE06": -0.71}, "methods_on_its_sign": "they agree", "mean_from_14_to_21_in_the_cell": {"r²SCAN+rVV10": -0.28, "RPBE": 0.08, "rev-vdW-DF2": -0.25, "HSE06": -0.07}}], "taking_off_an_atom": {"about": "The energy to take one atom of the surface into the gas, alone or with ligands from within 5 Å. PET-MAD-S ranked up to 12 unlike atoms that have enough within that reach, mostly with only their own and the nearest others, and DFT relaxed what the easiest of those left behind. That had no further search, so each value is an upper bound on its reaction's energy in this cell. A lone atom was taken from a modified site. Bonds and moves are net changes, since a like atom can drop into the hole. Only these products were tried.", "from_this_surface": [{"leaves_as": "AlCl₃(g)", "its_unpaired_electrons_in_r²SCAN+rVV10": 0, "energy_eV": {"r²SCAN+rVV10": 1.03, "RPBE": -0.16, "rev-vdW-DF2": 0.85, "HSE06": 0.46}, "methods_on_the_sign": "they disagree, though the two with dispersion agree", "bonds_cut": {"Al–Cl": 4, "Cl–H": 1}, "net_bonds_gained_by_the_rest": {"Al–Cl": -1, "Cl–H": 1}, "its_ligands": "It had 3 of its 3 ligands, but by the net change it left 2 of those behind, and took 2 from other atoms.", "atoms_tried": 3, "largest_move_of_the_rest_Å": 4.58}, {"leaves_as": "H₂O(g)", "its_unpaired_electrons_in_r²SCAN+rVV10": 0, "energy_eV": {"r²SCAN+rVV10": 1.09, "RPBE": 0.85, "rev-vdW-DF2": 0.99, "HSE06": 0.9}, "methods_on_the_sign": "they agree", "bonds_cut": {"Al–O": 2, "Cl–H": 1}, "net_bonds_gained_by_the_rest": {"Al–Cl": 1}, "its_ligands": "It had 1 of its 2 ligands, and took 1 from other atoms.", "atoms_tried": 12, "largest_move_of_the_rest_Å": 2.04}]}, "the_modified_layer": {"about": "All in r²SCAN+rVV10, as means over each group. For the surface's own atoms, two numbers are the values before and after the modification. Bonds are judged by distance. A back bond joins two of the starting surface's atoms, other than H and terminal groups, and counts as broken once it's 25% longer or another atom has gone into it. ICOHP (more negative for a stronger covalent bond, and not a bond energy) and the bond order ICOBI come from our DFT code's own, still provisional projection, and compare only between bonds of the same elements. Bader's charges are left out where their basins are in doubt. Löwdin's depend on the projection, and show only trends.", "added_atoms": [{"atoms": "8 Cl, bonded to 1 H", "height_over_those_Å": -0.19, "Bader_charge_e": -0.35, "Löwdin_charge_e": -0.18, "Cl–H": {"length_Å": 1.303, "ICOHP_eV": -7.6, "ICOBI": 0.86}}, {"atoms": "5 Cl, bonded to 1 Al", "height_over_those_Å": 1.29, "Bader_charge_e": -0.8, "Löwdin_charge_e": -0.3, "Cl–Al": {"length_Å": 2.132, "range_Å": [2.1, 2.18], "ICOHP_eV": -6.88, "ICOBI": 0.82}}, {"atoms": "4 Cl, bonded to 2 Al", "height_over_those_Å": 1.44, "Bader_charge_e": -0.83, "Löwdin_charge_e": -0.17, "Cl–Al": {"length_Å": 2.319, "range_Å": [2.15, 2.54], "ICOHP_eV": -4.67, "ICOBI": 0.53}}, {"atoms": "2 Cl, bonded to 1 Al, with at least one of those over 0.6 Å above it", "height_over_those_Å": -1.42, "Bader_charge_e": -0.82, "Löwdin_charge_e": -0.33, "Cl–Al": {"length_Å": 2.146, "ICOHP_eV": -6.49, "ICOBI": 0.77}}, {"atoms": "2 Cl, bonded to 2 Al, with at least one of those over 0.6 Å above it", "height_over_those_Å": -0.06, "Bader_charge_e": -0.84, "Löwdin_charge_e": -0.2, "Cl–Al": {"length_Å": 2.346, "range_Å": [2.25, 2.52], "ICOHP_eV": -4.38, "ICOBI": 0.49}}, {"atoms": "13 H, bonded to 1 O", "height_over_those_Å": 0.65, "Bader_charge_e": 0.62, "Löwdin_charge_e": 0.39, "H–O": {"length_Å": 0.973, "ICOHP_eV": -9.15, "ICOBI": 0.75}}, {"atoms": "8 H, bonded to 1 Cl", "height_over_those_Å": 0.19, "Bader_charge_e": 0.35, "Löwdin_charge_e": 0.25, "H–Cl": {"length_Å": 1.303, "ICOHP_eV": -7.6, "ICOBI": 0.86}}], "lowest_and_highest_added_atom_over_the_starting_top_Å": [-0.2, 7.23], "mean_distance_to_the_nearest_like_added_atom_Å": {"H": 2.42, "Cl": 3.33}, "the_surface's_atoms": [{"atoms": "2 Al, bonded to 1 Cl of the added atoms", "rise_Å": 0.47, "Bader_charge_e": [2.55, 2.56], "change_of_Löwdin_charge_e": -0.23, "back_bonds_an_atom": {"before": 3.0, "kept": 3.0}, "kept_back_bonds": {"to": "O", "length_Å": [1.687, 1.763], "ICOHP_eV": [-6.94, -5.93], "ICOBI": [0.701, 0.561]}}, {"atoms": "1 Al, bonded to 2 Cl of the added atoms", "rise_Å": 0.61, "Bader_charge_e": [2.55, 2.56], "change_of_Löwdin_charge_e": -0.29, "back_bonds_an_atom": {"before": 3.0, "kept": 3.0}, "kept_back_bonds": {"to": "O", "length_Å": [1.687, 1.807], "ICOHP_eV": [-6.94, -5.65], "ICOBI": [0.701, 0.526]}}, {"atoms": "2 Al, bonded to 3 Cl of the added atoms", "rise_Å": 1.19, "Bader_charge_e": [2.55, 2.54], "change_of_Löwdin_charge_e": -0.44, "back_bonds_an_atom": {"before": 3.0, "kept": 1.0, "broken": 2.0, "new": {"O": 2.0}}, "kept_back_bonds": {"to": "O", "length_Å": [1.687, 1.935], "ICOHP_eV": [-6.94, -4.02], "ICOBI": [0.701, 0.354]}}, {"atoms": "1 lifted Al, bonded to 4 Cl of the added atoms", "rise_Å": 4.88, "Bader_charge_e": [2.55, 2.48], "change_of_Löwdin_charge_e": -0.57, "back_bonds_an_atom": {"before": 3.0, "kept": 0.0, "broken": 3.0}}, {"atoms": "1 lifted Al, bonded to 5 Cl of the added atoms", "rise_Å": 4.03, "Bader_charge_e": [2.55, 2.48], "change_of_Löwdin_charge_e": -0.61, "back_bonds_an_atom": {"before": 3.0, "kept": 0.0, "broken": 3.0}}, {"atoms": "13 O, bonded to 1 H of the added atoms", "rise_Å": -0.02, "Bader_charge_e": [-1.71, -1.51], "change_of_Löwdin_charge_e": 0.12, "back_bonds_an_atom": {"before": 3.0, "kept": 2.2, "broken": 0.8, "new": {"Al": 0.1}}, "kept_back_bonds": {"to": "Al", "length_Å": [1.827, 1.894], "ICOHP_eV": [-5.44, -4.81], "ICOBI": [0.453, 0.395]}}], "broken_back_bonds_in_the_cell": 10, "held_by_hydrogen_bonds_alone": {"HCl": 8}}, "levels_eV": {"about": "The edges are the highest filled and lowest empty levels on the mesh, from the vacuum over the top face. The whole slab's are often states of its untreated back, so the upper half's take only levels with a third or more of their weight above about the starting slab's middle, and can jump by 1 eV or more as a level crosses that share. They are a thin slab's, which may be surface states, and aren't the bulk's ionisation energy or electron affinity.", "edges": {"r²SCAN+rVV10": {"before": {"whole_slab": [-6.65, -1.29], "upper_half": [-6.65, -1.29]}, "after": {"whole_slab": [-8.26, -3.39], "upper_half": [-8.26, -2.31]}}, "HSE06": {"before": {"whole_slab": [-7.37, -1.19], "upper_half": [-7.37, -1.19]}, "after": {"whole_slab": [-8.94, -3.42], "upper_half": [-8.94, -2.14]}}}, "rise_of_the_vacuum_level_over_the_held_atoms'_potential": {"r²SCAN+rVV10": 2.2, "RPBE": 2.22, "rev-vdW-DF2": 2.04, "HSE06": 2.31}}, "other_structures": {"others_that_r²SCAN+rVV10_relaxed_to_within_0.01_to_0.2_eV_a_cell": 0, "some_with_other_sites_or_bonds (which needn't be the next lowest)": [{"r²SCAN+rVV10_energy_above_this_one_eV_a_cell": 0.0, "added_atoms": "13 H bonded to 1 O; 8 Cl bonded to 1 Al; 8 Cl bonded to 1 H; 8 H bonded to 1 Cl; 3 Cl bonded to 2 Al; 1 Cl bonded to 1 Al, with at least one of those over 0.6 Å above it; 1 Cl bonded to 2 Al, with at least one of those over 0.6 Å above it. Broken bonds of the surface's own: 10. New ones: 4."}, {"r²SCAN+rVV10_energy_above_this_one_eV_a_cell": 4.63, "added_atoms": "21 H bonded to 1 O; 10 Cl bonded to 1 Al; 5 Cl bonded to 2 Al, with at least one of those over 0.6 Å above it; 4 Cl bonded to 2 Al; 2 Cl bonded to 1 Al, with at least one of those over 0.6 Å above it. Broken bonds of the surface's own: 49. New ones: 15."}]}, "structure": {"about": "Relaxed in r²SCAN+rVV10, in Cartesian Å, and without its 63 deepest atoms.", "cell": [[12.576, 0.0, 0.0], [-6.288, 10.891, 0.0], [0.0, 0.0, 26.0]], "added": ["Cl 3.24 0.47 15.99", "H -3.74 9.30 15.41", "H 4.25 0.15 15.24", "Cl -4.15 8.25 14.77", "Cl 3.05 4.04 14.65", "H 5.40 6.95 14.59", "Cl 4.57 7.94 14.59", "Cl 6.59 4.97 14.55", "Cl -0.38 9.65 14.38", "H 5.40 4.52 14.32", "Cl 0.96 6.81 14.27", "H 6.77 9.86 14.18", "Cl -0.45 3.69 14.15", "Cl 0.07 0.18 13.99", "H 1.57 0.79 12.44", "H -0.91 2.82 12.38", "Cl -1.75 6.87 12.09", "Cl 2.65 1.25 11.86", "Cl 5.57 2.84 11.73", "H 6.78 3.33 11.65", "Cl 1.68 4.76 11.50", "Cl 8.75 4.21 11.42", "Cl 1.43 8.13 11.36", "Cl 4.40 9.51 11.31", "Cl -4.97 8.79 11.24", "Cl -0.87 2.15 11.24", "Cl -1.01 10.09 11.23", "Cl 5.34 6.32 11.23", "Cl 8.33 0.48 11.07", "H 3.02 4.62 9.55", "H 0.70 4.35 9.55", "H 1.62 6.55 9.55", "H -1.52 6.33 9.54", "H -1.64 3.19 9.54", "H 2.45 1.77 9.52", "H 5.30 2.78 9.52", "H 5.92 5.11 9.50", "H -2.31 10.87 9.48", "H 4.31 6.42 8.69", "H -0.06 7.94 8.63", "H 0.36 2.11 8.63", "H 5.99 0.78 8.56"], "others": ["Al 1.34 4.74 13.64", "Al -0.30 8.24 12.79", "Al 5.50 8.11 9.99", "Al 0.82 9.89 9.92", "Al 3.64 10.49 9.37", "Al 8.82 4.21 9.29", "Al -4.42 8.84 9.17", "O -2.07 3.62 8.77", "O 2.28 9.41 8.75", "O 4.26 7.40 8.68", "O 6.76 7.80 8.65", "O 5.15 9.71 8.64", "O -1.27 6.25 8.61", "O 3.22 4.68 8.61", "O -2.92 8.24 8.61", "O -0.18 8.91 8.60", "O 8.70 5.79 8.60", "O 1.57 6.71 8.60", "O 0.61 4.23 8.59", "O 7.71 3.09 8.58", "O 2.44 1.99 8.58", "O 5.15 2.64 8.57", "O 6.88 0.36 8.57", "O -4.73 10.42 8.55", "O 6.04 5.13 8.54", "O -0.41 1.53 8.54", "O -2.13 10.87 8.53", "O 9.67 1.09 8.52", "Al 2.68 7.85 7.77", "Al 3.60 3.10 7.76", "Al 8.13 1.58 7.75", "Al -6.25 10.86 7.75", "Al -0.89 4.71 7.74", "Al 7.20 6.23 7.73", "Al -1.81 9.30 7.71", "Al -2.72 6.75 7.48", "Al 1.80 5.19 7.44", "Al 6.30 3.61 7.44", "Al 2.69 0.51 7.41", "Al 10.79 2.00 7.35", "Al 5.40 8.33 7.25", "Al 0.89 9.88 7.18", "O 2.98 6.36 6.51", "O -2.28 5.14 6.51", "O -0.64 3.23 6.49", "O 3.78 8.76 6.49", "O -1.50 7.89 6.48", "O 0.22 5.63 6.48", "O 2.21 3.61 6.48", "O 8.28 7.20 6.48", "O 1.32 8.27 6.47", "O 6.71 2.01 6.47", "O 4.70 4.06 6.47", "O 3.86 1.67 6.46", "O 5.79 6.72 6.46", "O 9.22 2.52 6.45", "O 1.12 0.95 6.44", "O 7.44 4.79 6.44", "O 11.21 0.44 6.43", "O 6.57 9.44 6.43", "O 8.37 0.12 6.43", "O -0.70 10.29 6.43", "O -3.17 9.82 6.43", "Al 0.91 2.60 5.63", "Al 4.49 5.68 5.63", "Al 8.98 4.16 5.62", "Al -0.01 7.24 5.61", "Al 5.37 1.06 5.60", "Al -4.47 8.81 5.59", "Al 3.61 10.38 5.58", "Al 3.59 3.11 5.17", "Al -0.90 4.66 5.17", "Al 2.70 7.76 5.16", "Al 7.19 6.22 5.15", "Al 8.08 1.57 5.15", "Al 0.02 0.01 5.15", "Al -1.80 9.34 5.14"]}, "run_times": ["r²SCAN+rVV10 relaxation of the starting surface in our DFT code, with other functionals' single points (140 atoms): 652 s on 16 vCPUs (AMD EPYC).", "r²SCAN+rVV10 relaxations of a gas in our DFT code, with other functionals' single points, 3 runs (2 to 4 atoms): 64 to 800 s each on 8 vCPUs (AMD EPYC).", "relaxations with the treatment undone, on the learned potential PET-MAD-S (1.6): 132 s on 16 vCPUs (AMD EPYC 9755).", "HSE06 single points in our DFT code, from r²SCAN+rVV10's states (140 atoms): 32 s on one H200.", "basin hopping on the learned potentials PET-MAD-XS and PET-MAD-S (1.6), 4 runs (182 atoms): 1,766 to 13,817 s each on 16 vCPUs (AMD EPYC, Intel Xeon).", "random changes to structures, with no calculation, 2 runs: 12 to 13 s each on 4 vCPUs (AMD EPYC, Intel Xeon).", "relaxations with a learned potential, and not DFT, 3 runs (182 atoms): 3 to 40 s each on one shared H100.", "r²SCAN+rVV10 relaxations of a coverage's candidates in our DFT code, with other functionals' single points, 2 runs (182 atoms): 3,205 to 4,269 s each on 16 vCPUs (AMD EPYC, AMD EPYC 9755).", "r²SCAN+rVV10 relaxations of the surfaces that products leave behind, in our DFT code, with other functionals' single points, 2 runs (178 atoms): 3,104 to 3,139 s each on 16 vCPUs (AMD EPYC 9755).", "HSE06 single points in our DFT code, from r²SCAN+rVV10's states (182 atoms): 90 s on one H100."]}